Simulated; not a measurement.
{"subject": "A step of wet etching: the Si–Si bond of Si(OH)₃–SiH₃, attacked in water by HF₂⁻, with 4 further water molecules", "context": "The cluster is a free molecule that stands for one site of silicon, with no lattice to hold it. The etchant is met in buffered and dilute HF. Clusters and etchants are crossed systematically, so this needn't be a workable etch, and one step's rate isn't a film's etch rate.", "cluster_smiles": "O[Si:1](O)(O)[SiH3:2]", "etchant_smiles": "[F-:3].F", "numbered_atoms": "1 is the centre, 2 leaves it, and 3 or an atom like it attacks. Protons on N, O, S and halogens are free to move, so the names are of the starting forms.", "total_charge": -1, "method": {"search": "A learned potential (OrbMol-v2), with a correction for the solvent that we fitted to DFT, searched at random for the complexes, intermediates and saddles, with protons passing directly or by way of the other molecules. It kept only paths on which the named etchant breaks the named bond, though a water may bind the centre too, and which leave the cluster's other bonds whole. So an attack by another of the molecules, on another bond or on a capping group may be faster. Most of that search ran on a quicker network that we taught to copy the potential, which then refined the lowest. All structures are closed shells, so no path by way of radicals, or of the solid's own electrons and holes, was searched.", "structures_and_vibrations": "B3LYP-D4 in PySCF, in a C-PCM continuum of water with SMD's radii (but at least 2 Å for metals), then converged the lowest candidates, followed each saddle downhill to both its ends by relaxations in short steps, and gave the vibrations, by differences of its forces. Its basis is def2-SVP on H to F, and def2-TZVP on heavier atoms without the main groups' f functions, with diffuse functions on N, chalcogens and halogens. Every structure, vibration and energy here is from DFT or beyond. ", "energies": "Final energies are single points by PySCF, in the def2-TZVPD basis with density fitting, in SMD's continuum of water at 25 °C, with SMD18's radii for Br and I and at least 2 Å for each metal. Elements past Kr have def2's scalar-relativistic core potentials, and there is no other relativity, no spin–orbit coupling and no counterpoise correction. The second continuum is C-PCM, with 1.2 times the van der Waals radii (1.32 Å for H, and at least 2.4 Å for metals) and no surface tensions. The values in a vacuum are on the same structures. There most ions with two or more negative charges don't bind their last electrons, which only the basis holds in. CCSD(T) is a composite estimate of its basis limit in a vacuum, with ωB97M-V's solvation energy added: Hartree–Fock in quadruple zeta, MP2's correlation extrapolated from triple and quadruple zeta (both by PySCF), and Psi4's DLPNO-CCSD(T) less its local MP2 in triple zeta, with its normal cut-offs, but for a tight one on pairs and looser ones on triples. The bases are jun-cc-pV(n+d)Z for H, B to F and Al to Cl, cc-pwCVnZ for the d block, and aug-cc-pwCVnZ less its highest diffuse shell for the heavier p block, with core potentials from Cu on. The d block's outer cores and the heavier p block's d shells are correlated, and other cores are frozen. On 14 small reactions of ours, the local approximation was 0.014 eV (0.6% of their mean size) from canonical CCSD(T) on average, and at most 0.04 eV (3%), and bound every complex a little too weakly.", "charges_and_bond_orders": "Charges, Wiberg's bond orders (both in intrinsic atomic orbitals) and frontier levels are ωB97M-V's in SMD. Atoms are numbered by their lines in that point's own structure, and angles are in degrees.", "free_energies": "A free energy adds to each method's energy the zero-point and thermal terms of a rigid rotor and harmonic oscillator, with Grimme's free-rotor entropy for soft modes, at 1 mol/L. Each state is the lowest arrangement that was found for it, with no symmetry number or entropy of conformers, so values are for one bond. Changes of conformer and of hydrogen bonds, the moves of protons away from an intermediate's centre or within the reactants' and products' complexes, and a metal's uptake of water are all taken to be fast.", "barriers_and_rates": "The barrier is the largest rise in free energy along the path, from the separate reactants, their complex, or any intermediate that is reached before that rise's top. B3LYP-D4, with estimated thermal terms, judges which minima off the path are so reached. But where such a minimum seemed deep enough to raise the barrier, and its way in lay within about 30 kJ/mol of that top, ωB97M-V at 25 °C settles it for all methods. Every method's barrier is along the path that is lowest by ωB97M-V, which needn't be its own lowest. Rates are Eyring's, with no tunnelling or recrossing. The continuum is that of pure water at 25 °C at every temperature, which is a rough stand-in for a hot or concentrated bath, and its own entropy is counted in the energy. Bringing molecules together costs a gas's entropy here, so a barrier from the separate reactants probably grows too fast with temperature, by roughly 15 kJ/mol in 100 K, and these rates give no reliable activation energy."}, "known_errors": "These calculations missed their check against measurements, in every method. On 31 measured rates of molecules in water, ωB97M-V's barriers are 13 kJ/mol (17%) off on average, which is over a hundredfold in rate. It orders 49 of 53 clearly different pairs of molecules' rates rightly, but its differences are about as far off as the measured ones are large. Against 19 etch rates of Si, Ge and their compounds, each taken as one site's barrier, it's 27 kJ/mol (30%) off, and orders only 16 of 21 clear pairs rightly, so it doesn't predict selectivities. Its 22 activation energies are 30 kJ/mol (51%) too low on average. No molecule tested an oxidation, fluoride's attack on Si, or any bond of Si or Ge but Si–O, and nothing tested HfO₂, ZrO₂, a low-k film or any III–V compound but AlN. For Si–Si and Si–H bonds, ωB97M-V's barriers are 4 kJ/mol (5%) off on average against five etch rates of silicon, in baths with no oxidant. In our own tests, three new searches in place of the one, with an earlier and less thorough way of following them up, moved 102 barriers by 4 kJ/mol (6%) on average, 13 of them by over 10, and by at most 26. Converging and vibrating the structures again in a triple-zeta basis on every atom moved 21 smaller cases' barriers by 1.2 kJ/mol (1.4%) on average, and by at most 4. The forces leave out the grid's response. Adding it, on a finer grid, moved 34 structures' free energies by 0.3 kJ/mol on average (0.4% of a typical barrier), and by at most 3.", "separate_reactants": {"about": "The zero of every level is the cluster alone at 1 mol/L, and the etchant together with its waters at 1 mol/L, each in the continuum. The etchant's waters are arranged as in a further search, for forms with fewer hydrogen bonds, whose softer vibrations lower the free energy. ", "cluster": {"centre": "Si2", "centre's_charge": 1.56, "centre's_neighbours": [{"atoms": "Si2–Si5", "group": "SiH₃, which leaves", "length_ang": 2.341, "bond_order": 0.9, "charge": 0.3}, {"atoms": "Si2–O1", "group": "OH", "length_ang": 1.649, "bond_order": 0.74, "charge": -0.91, "hydrogen_bonds_accepted": 0, "angle_from_the_leaving_atom": 114}, {"atoms": "Si2–O3", "group": "OH", "length_ang": 1.648, "bond_order": 0.76, "charge": -0.91, "hydrogen_bonds_accepted": 0, "angle_from_the_leaving_atom": 105}, {"atoms": "Si2–O4", "group": "OH", "length_ang": 1.649, "bond_order": 0.74, "charge": -0.91, "hydrogen_bonds_accepted": 0, "angle_from_the_leaving_atom": 114}], "highest_filled_eV": -10.131, "lowest_empty_eV": 0.69}, "etchant_with_its_waters": {"molecules": "HF₂⁻ + 4 H₂O", "highest_filled_eV": -11.241, "imaginary_modes_counted_as_real_per_cm": ["29i", "7i"]}}, "mechanism": "associative: the centre takes a new group, and the bond breaks afterwards", "lowest_path_found": [{"point": "the reactants' complex", "molecules": "Si₂H₆O₃ + HF₂⁻ + 4 H₂O", "free_energy_at_25_C_kJ_per_mol": {"ωB97M-V": 16.2, "PBE0-D3(BJ)": 8.0, "r²SCAN-D4": 4.3, "LC-ωPBE-D3(BJ)": 19.9, "ωB97M-V in C-PCM": 5.3}, "energy_without_thermal_terms_by_ωB97M-V_kJ_per_mol": -64.8, "centre": "Si2", "centre's_charge": 1.52, "centre's_neighbours": [{"atoms": "Si2–Si5", "group": "SiH₃, which leaves", "length_ang": 2.34, "bond_order": 0.91, "charge": 0.31}, {"atoms": "Si2–O1", "group": "OH", "length_ang": 1.642, "bond_order": 0.78, "charge": -0.94, "hydrogen_bonds_accepted": 0, "angle_from_the_leaving_atom": 107}, {"atoms": "Si2–O3", "group": "OH", "length_ang": 1.639, "bond_order": 0.79, "charge": -0.94, "hydrogen_bonds_accepted": 0, "angle_from_the_leaving_atom": 108}, {"atoms": "Si2–O4", "group": "OH", "length_ang": 1.656, "bond_order": 0.72, "charge": -0.92, "hydrogen_bonds_accepted": 1, "angle_from_the_leaving_atom": 112}]}, {"point": "saddle 1", "what": "Between the two ends of its descents, Si2–F6 forms.", "unstable_mode_per_cm": "101i", "that_mode_mostly_changes": ["Si2–F6"], "free_energy_at_25_C_kJ_per_mol": {"ωB97M-V": 48.4, "PBE0-D3(BJ)": 51.7, "r²SCAN-D4": 42.1, "LC-ωPBE-D3(BJ)": 55.8, "ωB97M-V in C-PCM": 48.8}, "energy_without_thermal_terms_by_ωB97M-V_kJ_per_mol": -33.9, "centre": "Si2", "centre's_charge": 1.51, "centre's_neighbours": [{"atoms": "Si2–Si5", "group": "SiH₃, which leaves", "length_ang": 2.331, "bond_order": 0.9, "charge": 0.32}, {"atoms": "Si2–O1", "group": "OH", "length_ang": 1.679, "bond_order": 0.7, "charge": -0.89, "hydrogen_bonds_accepted": 1, "angle_from_the_leaving_atom": 119}, {"atoms": "Si2–O3", "group": "OH", "length_ang": 1.681, "bond_order": 0.69, "charge": -0.88, "hydrogen_bonds_accepted": 1, "angle_from_the_leaving_atom": 119}, {"atoms": "Si2–O4", "group": "OH", "length_ang": 1.691, "bond_order": 0.67, "charge": -0.94, "hydrogen_bonds_accepted": 0, "angle_from_the_leaving_atom": 100}, {"atoms": "Si2–F6", "group": "F", "length_ang": 2.134, "bond_order": 0.23, "charge": -0.66, "hydrogen_bonds_accepted": 2, "angle_from_the_leaving_atom": 79}]}, {"point": "intermediate 1", "what": "an adduct", "molecules": "Si₂H₆O₃F⁻ + HF + 4 H₂O", "free_energy_at_25_C_kJ_per_mol": {"ωB97M-V": 31.4, "PBE0-D3(BJ)": 32.2, "r²SCAN-D4": 23.7, "LC-ωPBE-D3(BJ)": 35.6, "ωB97M-V in C-PCM": 23.7}, "energy_without_thermal_terms_by_ωB97M-V_kJ_per_mol": -43.2, "centre": "Si2", "centre's_charge": 1.56, "centre's_neighbours": [{"atoms": "Si2–Si5", "group": "SiH₃, which leaves", "length_ang": 2.354, "bond_order": 0.87, "charge": 0.25}, {"atoms": "Si2–O1", "group": "OH", "length_ang": 1.813, "bond_order": 0.47, "charge": -0.8, "hydrogen_bonds_accepted": 2, "angle_from_the_leaving_atom": 94}, {"atoms": "Si2–O3", "group": "OH", "length_ang": 1.693, "bond_order": 0.67, "charge": -0.88, "hydrogen_bonds_accepted": 1, "angle_from_the_leaving_atom": 119}, {"atoms": "Si2–O4", "group": "OH", "length_ang": 1.68, "bond_order": 0.71, "charge": -0.92, "hydrogen_bonds_accepted": 0, "angle_from_the_leaving_atom": 122}, {"atoms": "Si2–F6", "group": "F", "length_ang": 1.765, "bond_order": 0.45, "charge": -0.66, "hydrogen_bonds_accepted": 0, "angle_from_the_leaving_atom": 87}]}, {"point": "saddle 2", "what": "Between the two ends of its descents, Si2–Si5 breaks, H12 moves from F6 to O8, H14 moves from O4 to Si5 and H20 moves from O8 to O4.", "unstable_mode_per_cm": "56i", "that_mode_mostly_changes": ["Si5–H14", "Si2–Si5"], "free_energy_at_25_C_kJ_per_mol": {"ωB97M-V": 57.8, "PBE0-D3(BJ)": 57.0, "r²SCAN-D4": 52.4, "LC-ωPBE-D3(BJ)": 81.3, "ωB97M-V in C-PCM": 47.1}, "energy_without_thermal_terms_by_ωB97M-V_kJ_per_mol": -10.3, "centre": "Si2", "centre's_charge": 1.96, "centre's_neighbours": [{"atoms": "Si2–Si5", "group": "SiH₃, which leaves", "length_ang": 3.452, "bond_order": 0.13, "charge": -0.31}, {"atoms": "Si2–O1", "group": "OH", "length_ang": 1.629, "bond_order": 0.77, "charge": -0.9, "hydrogen_bonds_accepted": 0, "angle_from_the_leaving_atom": 79}, {"atoms": "Si2–O3", "group": "OH", "length_ang": 1.639, "bond_order": 0.73, "charge": -0.88, "hydrogen_bonds_accepted": 1, "angle_from_the_leaving_atom": 79}, {"atoms": "Si2–O4", "group": "OH", "length_ang": 1.641, "bond_order": 0.72, "charge": -0.88, "hydrogen_bonds_accepted": 1, "angle_from_the_leaving_atom": 76}, {"atoms": "Si2–F7", "group": "F", "length_ang": 1.613, "bond_order": 0.61, "charge": -0.58, "hydrogen_bonds_accepted": 1, "angle_from_the_leaving_atom": 178}], "other_changing_bonds": [{"atoms": "Si5–H14", "length_ang": 2.665, "bond_order": 0.06}, {"atoms": "F6–H12", "length_ang": 1.054, "bond_order": 0.5}, {"atoms": "O8–H12", "length_ang": 1.329, "bond_order": 0.32}]}, {"point": "the products' complex", "molecules": "SiH₃O₃F + SiH₄ + F⁻ + 4 H₂O", "free_energy_at_25_C_kJ_per_mol": {"ωB97M-V": -106.1, "PBE0-D3(BJ)": -89.5, "r²SCAN-D4": -109.6, "LC-ωPBE-D3(BJ)": -89.0, "ωB97M-V in C-PCM": -115.2}, "energy_without_thermal_terms_by_ωB97M-V_kJ_per_mol": -178.3, "centre": "Si2", "centre's_charge": 1.98, "centre's_neighbours": [{"atoms": "Si2–Si5", "group": "SiH₄, which leaves", "length_ang": 4.147, "bond_order": 0, "charge": 0.57}, {"atoms": "Si2–O1", "group": "OH", "length_ang": 1.621, "bond_order": 0.78, "charge": -0.95, "hydrogen_bonds_accepted": 0}, {"atoms": "Si2–O3", "group": "OH", "length_ang": 1.617, "bond_order": 0.81, "charge": -0.96, "hydrogen_bonds_accepted": 0}, {"atoms": "Si2–O4", "group": "OH", "length_ang": 1.628, "bond_order": 0.75, "charge": -0.92, "hydrogen_bonds_accepted": 1}, {"atoms": "Si2–F6", "group": "F", "length_ang": 1.615, "bond_order": 0.61, "charge": -0.59, "hydrogen_bonds_accepted": 0}]}], "barrier": {"at_25_C_kJ_per_mol": {"ωB97M-V": 57.8, "PBE0-D3(BJ)": 57.0, "r²SCAN-D4": 52.4, "LC-ωPBE-D3(BJ)": 81.3, "ωB97M-V in C-PCM": 48.8}, "range_over_the_methods_kJ_per_mol": 32.5, "that_range_as_percent_of_ωB97M-V's_barrier": 56, "by_ωB97M-V_it_runs": "from the separate reactants to saddle 2", "its_parts_by_ωB97M-V_kJ_per_mol": {"energy_in_a_vacuum": -104.0, "the_continuum": 93.7, "zero_point_energy": 7.8, "thermal_enthalpy": -4.7, "minus_T_times_entropy": 65.0}, "the_same_rise_by_the_structures'_B3LYP-D4_kJ_per_mol": 76.4}, "rates": [{"celsius": 25, "barrier_by_ωB97M-V_kJ_per_mol": 57.8, "log10_of_the_rate_per_second_with_1_mol_per_L_of_etchant": {"ωB97M-V": 2.7, "PBE0-D3(BJ)": 2.8, "r²SCAN-D4": 3.6, "LC-ωPBE-D3(BJ)": -1.5, "ωB97M-V in C-PCM": 4.2}, "log10_of_the_dilute_rate_constant_from_the_separate_reactants_by_ωB97M-V_L_per_mol_s": 2.7}, {"celsius": 80, "barrier_by_ωB97M-V_kJ_per_mol": 70.0, "log10_of_the_rate_per_second_with_1_mol_per_L_of_etchant": {"ωB97M-V": 2.5, "PBE0-D3(BJ)": 2.6, "r²SCAN-D4": 3.3, "LC-ωPBE-D3(BJ)": -1.0, "ωB97M-V in C-PCM": 3.7}}], "another_path": {"mechanism": "associative: the centre takes a new group, and the bond breaks afterwards", "points": ["the reactants' complex", "saddle 1", "intermediate 1", {"point": "saddle 3", "what": "Between the two ends of its descents, Si2–Si5 breaks.", "unstable_mode_per_cm": "133i", "that_mode_mostly_changes": ["Si2–Si5"], "free_energy_at_25_C_kJ_per_mol": {"ωB97M-V": 61.8, "PBE0-D3(BJ)": 59.4, "r²SCAN-D4": 54.5, "LC-ωPBE-D3(BJ)": 82.3, "ωB97M-V in C-PCM": 51.2}, "energy_without_thermal_terms_by_ωB97M-V_kJ_per_mol": -10.0, "centre": "Si2", "centre's_charge": 1.89, "centre's_neighbours": [{"atoms": "Si2–Si5", "group": "SiH₃, which leaves", "length_ang": 3.143, "bond_order": 0.27, "charge": -0.23}, {"atoms": "Si2–O1", "group": "OH", "length_ang": 1.635, "bond_order": 0.75, "charge": -0.9, "hydrogen_bonds_accepted": 1, "angle_from_the_leaving_atom": 87}, {"atoms": "Si2–O3", "group": "OH", "length_ang": 1.646, "bond_order": 0.75, "charge": -0.9, "hydrogen_bonds_accepted": 0, "angle_from_the_leaving_atom": 81}, {"atoms": "Si2–O4", "group": "OH", "length_ang": 1.661, "bond_order": 0.7, "charge": -0.88, "hydrogen_bonds_accepted": 1, "angle_from_the_leaving_atom": 81}, {"atoms": "Si2–F7", "group": "F", "length_ang": 1.641, "bond_order": 0.56, "charge": -0.62, "hydrogen_bonds_accepted": 0, "angle_from_the_leaving_atom": 175}]}, {"point": "intermediate 2", "what": "an intermediate with the bond broken and a new group on the centre", "molecules": "SiH₃O₃F + SiH₃⁻ + HF + 4 H₂O", "free_energy_at_25_C_kJ_per_mol": {"ωB97M-V": 35.7, "PBE0-D3(BJ)": 29.8, "r²SCAN-D4": 21.6, "LC-ωPBE-D3(BJ)": 56.4, "ωB97M-V in C-PCM": 28.5}, "energy_without_thermal_terms_by_ωB97M-V_kJ_per_mol": -34.7, "centre": "Si2", "centre's_charge": 1.99, "centre's_neighbours": [{"atoms": "Si2–Si5", "group": "SiH₃, which leaves", "length_ang": 4.325, "bond_order": 0, "charge": -0.23}, {"atoms": "Si2–O1", "group": "OH", "length_ang": 1.622, "bond_order": 0.78, "charge": -0.94, "hydrogen_bonds_accepted": 0, "angle_from_the_leaving_atom": 75}, {"atoms": "Si2–O3", "group": "OH", "length_ang": 1.623, "bond_order": 0.77, "charge": -0.92, "hydrogen_bonds_accepted": 1, "angle_from_the_leaving_atom": 38}, {"atoms": "Si2–O4", "group": "OH", "length_ang": 1.623, "bond_order": 0.78, "charge": -0.94, "hydrogen_bonds_accepted": 0, "angle_from_the_leaving_atom": 133}, {"atoms": "Si2–F6", "group": "F", "length_ang": 1.613, "bond_order": 0.61, "charge": -0.6, "hydrogen_bonds_accepted": 0, "angle_from_the_leaving_atom": 119}]}, {"point": "saddle 4", "what": "Between the two ends of its descents, H13 moves from O3 to Si5 and H24 moves from O10 to F7.", "unstable_mode_per_cm": "904i", "that_mode_mostly_changes": ["O3–H13", "Si5–H13"], "free_energy_at_25_C_kJ_per_mol": {"ωB97M-V": 39.0, "PBE0-D3(BJ)": 31.6, "r²SCAN-D4": 18.6, "LC-ωPBE-D3(BJ)": 56.2, "ωB97M-V in C-PCM": 30.8}, "energy_without_thermal_terms_by_ωB97M-V_kJ_per_mol": -20.8, "centre": "Si2", "centre's_charge": 1.97, "centre's_neighbours": [{"atoms": "Si2–Si5", "group": "SiH₃, which leaves", "length_ang": 4.176, "bond_order": 0, "charge": -0.06}, {"atoms": "Si2–O1", "group": "OH", "length_ang": 1.631, "bond_order": 0.76, "charge": -0.94, "hydrogen_bonds_accepted": 0, "angle_from_the_leaving_atom": 76}, {"atoms": "Si2–O3", "group": "OH", "length_ang": 1.606, "bond_order": 0.83, "charge": -0.97, "hydrogen_bonds_accepted": 1, "angle_from_the_leaving_atom": 38}, {"atoms": "Si2–O4", "group": "OH", "length_ang": 1.632, "bond_order": 0.76, "charge": -0.95, "hydrogen_bonds_accepted": 0, "angle_from_the_leaving_atom": 140}, {"atoms": "Si2–F6", "group": "F", "length_ang": 1.619, "bond_order": 0.6, "charge": -0.6, "hydrogen_bonds_accepted": 0, "angle_from_the_leaving_atom": 113}], "other_changing_bonds": [{"atoms": "O3–H13", "length_ang": 1.172, "bond_order": 0.45}, {"atoms": "Si5–H13", "length_ang": 1.905, "bond_order": 0.47}, {"atoms": "F7–H24", "length_ang": 1.103, "bond_order": 0.44}, {"atoms": "O10–H24", "length_ang": 1.253, "bond_order": 0.38}]}, "the products' complex"], "barrier_at_25_C_kJ_per_mol": {"ωB97M-V": 61.8, "PBE0-D3(BJ)": 59.4, "r²SCAN-D4": 54.5, "LC-ωPBE-D3(BJ)": 82.3, "ωB97M-V in C-PCM": 51.2}}, "net_reaction": {"about": "That bond's reaction with the neutral reagent, between separate molecules in the continuum with no explicit water, each at 1 mol/L but for water, which is pure. Against eight measured equilibria, ωB97M-V's net reactions are 28 kJ/mol (109%) too favourable for the four in which HF replaces a borate's OH, and 6 (47%) off on average for the rest. Against the NBS tables (Wagman et al., J. Phys. Chem. Ref. Data 11, Suppl. 2, 1982), ωB97M-V in SMD hydrates a lone HF 14 kJ/mol (43%) too weakly, and a water 4 kJ/mol (16%) too strongly, which by itself makes the side with HF too high.", "smiles": "F + O[Si](O)(O)[SiH3] >> O[Si](O)(O)F + [SiH4]", "free_energy_at_25_C_kJ_per_mol": {"ωB97M-V": -163.8, "PBE0-D3(BJ)": -142.8, "r²SCAN-D4": -160.7, "LC-ωPBE-D3(BJ)": -148.9, "CCSD(T)": -160.9, "ωB97M-V in C-PCM": -165.5}, "energy_without_thermal_terms_by_ωB97M-V_kJ_per_mol": -155.5}, "starts_in_the_search": 8182, "series": ["Si–SiH₃, with OH or SiH₃ on the centre, in which what changes is the number of SiH₃ groups on the centre", "Si–SiH₃, with H or OH on the centre, in which what changes is the number of OH groups on the centre", "Si–SiH₃, with OH or F on the centre, in which what changes is the number of F groups on the centre", "M(OH)₃–M′H₃, in which what changes is the elements M and M′", "Si(OH)₃ bound to a larger piece of Si or SiGe, in which what changes is the group that leaves", "Si(OH)₃ bound to a substituted Si, in which what changes is the group that leaves", "Si(OH)₃ bound to a dopant, in which what changes is the group that leaves", "Si(OH)₃–SiH₃ with each etchant"], "structures_ang": {"the separate cluster": ["O -1.732 -1.015 0.006", "Si -0.203 -0.495 -0.323", "O 0.936 -1.598 0.124", "O -0.298 -0.325 -1.960", "Si 0.374 1.481 0.791", "H -1.951 -1.254 0.920", "H 0.886 -2.505 -0.220", "H 0.492 -0.037 -2.441", "H 0.319 1.281 2.263", "H -0.574 2.564 0.421", "H 1.750 1.904 0.418"], "the reactants' complex": ["O 0.331 0.205 1.766", "Si -1.088 -0.400 1.205", "O -2.148 0.753 0.719", "O -0.808 -1.385 -0.097", "Si -2.073 -1.569 2.977", "F 0.717 3.526 -0.519", "F 1.883 1.684 0.260", "O -0.367 -0.108 -2.572", "O -1.487 2.161 -1.472", "O 2.295 -0.039 -1.681", "O 1.646 -2.406 -0.462", "H 0.916 0.761 1.186", "H -1.931 1.301 -0.089", "H 0.078 -1.840 -0.148", "H -1.170 -2.653 3.449", "H -2.361 -0.674 4.131", "H -3.354 -2.194 2.548", "H 1.256 2.704 -0.161", "H 0.603 -0.032 -2.431", "H -0.655 -0.624 -1.788", "H -0.740 2.726 -1.184", "H -1.062 1.421 -1.971", "H 3.123 0.139 -2.151", "H 2.224 0.651 -0.971", "H 2.164 -2.514 0.350", "H 2.008 -1.594 -0.894"], "saddle 1": ["O 0.525 -0.445 1.321", "Si 0.205 1.159 0.943", "O 0.736 1.654 -0.573", "O 1.441 1.869 1.853", "Si -1.659 2.188 1.891", "F -1.375 0.314 -0.216", "F -1.644 -3.468 -1.191", "O -0.387 -1.533 -1.843", "O 2.117 -1.644 -0.753", "O -2.869 -1.728 0.740", "O 3.201 0.813 -1.498", "H -0.174 -1.057 1.044", "H 0.131 1.391 -1.284", "H 2.348 1.598 1.642", "H -2.395 2.988 0.875", "H -2.600 1.173 2.436", "H -1.319 3.112 3.011", "H -1.077 -2.648 -1.486", "H -0.775 -0.800 -1.296", "H 0.552 -1.614 -1.526", "H 1.751 -1.315 0.094", "H 2.596 -0.860 -1.109", "H -2.554 -2.437 0.149", "H -2.382 -0.933 0.425", "H 2.352 1.219 -1.202", "H 3.253 1.004 -2.447"], "intermediate 1": ["O -0.283 0.400 0.629", "Si -1.489 -0.615 -0.266", "O -0.287 -1.759 -0.602", "O -2.337 -0.732 1.180", "Si -1.964 1.045 -1.866", "F -2.690 -1.621 -1.078", "F 0.634 -0.297 2.690", "O 3.617 -0.797 -0.225", "O -1.419 2.804 1.490", "O 1.856 1.208 -0.806", "O 1.778 -2.272 1.145", "H 0.488 0.699 0.076", "H -0.611 -2.514 -1.114", "H -3.147 -1.254 1.098", "H -1.864 0.501 -3.251", "H -1.086 2.249 -1.814", "H -3.366 1.534 -1.709", "H 1.049 -2.174 0.486", "H 3.013 -1.368 0.321", "H 4.320 -0.519 0.381", "H -1.007 1.965 1.183", "H -1.120 3.467 0.851", "H 2.541 0.509 -0.641", "H 0.191 0.026 1.743", "H 1.689 1.180 -1.760", "H 1.496 -1.665 1.861"], "saddle 2": ["O -2.412 -1.935 -1.275", "Si -1.254 -1.051 -0.545", "O -1.745 -0.095 0.693", "O -0.123 -0.389 -1.532", "Si -2.967 1.413 -2.251", "F 1.789 2.316 0.909", "F -0.413 -2.185 0.235", "O 2.314 0.636 -0.698", "O 3.526 -1.305 0.689", "O 1.489 -1.694 2.453", "O 0.234 0.746 2.558", "H 2.024 1.581 0.191", "H -2.259 0.681 0.406", "H -0.546 0.312 -2.076", "H -4.230 0.958 -2.971", "H -3.614 2.461 -1.354", "H -2.450 2.360 -3.326", "H 0.871 -2.169 1.874", "H 2.799 -0.092 -0.214", "H 1.467 0.238 -1.008", "H 4.311 -0.988 1.161", "H 2.842 -1.462 1.393", "H -3.001 -1.415 -1.850", "H 1.074 -0.799 2.547", "H 0.782 1.366 2.032", "H -0.506 0.511 1.960"], "the products' complex": ["O 2.177 -0.166 -0.003", "Si 1.138 -0.091 1.239", "O 0.911 1.394 1.838", "O -0.263 -0.832 0.862", "Si 0.590 -3.849 -0.427", "F 1.872 -0.943 2.398", "F -1.220 2.566 1.182", "O 1.756 1.679 -1.882", "O -1.182 -0.409 -1.810", "O -2.477 0.358 1.702", "O -0.830 2.345 -1.353", "H 2.054 0.506 -0.732", "H 0.070 1.904 1.594", "H -1.113 -0.475 1.254", "H 1.413 -3.546 0.768", "H 0.969 -5.190 -0.943", "H 0.838 -2.840 -1.482", "H -0.847 -3.864 -0.064", "H 0.835 2.006 -1.711", "H 2.329 2.448 -1.739", "H -1.140 0.569 -1.744", "H -0.838 -0.701 -0.943", "H -2.099 1.270 1.549", "H -2.655 0.307 2.653", "H -1.272 3.066 -1.825", "H -1.018 2.487 -0.379"], "saddle 3": ["O -0.975 -0.808 0.408", "Si -0.722 -1.004 -1.195", "O -1.945 -1.628 -2.103", "O 0.448 -0.064 -1.907", "Si -2.409 1.616 -1.600", "F 1.606 2.230 1.226", "F 0.167 -2.382 -1.128", "O 2.535 0.574 -0.204", "O 2.987 -1.636 1.223", "O 0.526 -2.215 2.226", "O -0.979 1.532 1.658", "H 2.021 1.487 0.590", "H -2.640 -0.984 -2.311", "H 0.093 0.805 -2.164", "H -2.714 2.443 -0.357", "H -2.033 2.763 -2.527", "H -3.840 1.415 -2.076", "H 0.302 -3.156 2.157", "H 2.719 -0.254 0.328", "H 1.845 0.323 -0.864", "H 2.119 -1.886 1.635", "H 3.584 -1.468 1.968", "H -1.541 2.107 1.109", "H -0.056 -1.764 1.567", "H -1.035 0.099 0.825", "H -0.062 1.858 1.517"], "intermediate 2": ["O 2.656 0.665 0.044", "Si 2.301 -0.899 -0.203", "O 1.016 -1.408 0.648", "O 2.168 -1.337 -1.759", "Si -0.582 0.452 2.725", "F 3.617 -1.687 0.295", "F 0.132 -0.326 -3.049", "O -2.663 -0.409 -0.180", "O 0.588 2.400 0.027", "O -1.105 1.121 -1.671", "O -1.156 -2.677 -0.461", "H 1.929 1.340 0.023", "H 0.584 -0.819 1.383", "H 1.400 -0.982 -2.279", "H -0.634 0.521 4.243", "H -0.447 1.962 2.485", "H -2.094 0.399 2.487", "H -1.710 0.571 -1.082", "H -2.186 -1.273 -0.275", "H -2.536 -0.161 0.754", "H 0.219 2.349 0.934", "H 0.750 3.343 -0.140", "H -0.496 1.616 -1.063", "H -0.455 0.363 -2.384", "H -0.323 -2.287 -0.101", "H -0.972 -2.835 -1.399"], "saddle 4": ["O 2.586 0.909 0.076", "Si 2.327 -0.693 -0.096", "O 1.022 -1.216 0.682", "O 2.376 -1.193 -1.649", "Si -0.445 0.450 2.811", "F 3.668 -1.353 0.525", "F 0.366 -0.332 -3.129", "O -2.657 -0.550 -0.472", "O 0.361 2.470 -0.040", "O -1.068 1.047 -1.869", "O -0.966 -2.663 -0.385", "H 1.808 1.518 0.033", "H 0.496 -0.580 1.514", "H 1.635 -0.906 -2.237", "H 0.196 0.747 4.151", "H -0.769 1.879 2.387", "H -1.825 0.021 3.262", "H -1.691 0.468 -1.335", "H -2.120 -1.385 -0.423", "H -3.457 -0.786 -0.965", "H -0.069 2.375 0.834", "H 0.450 3.425 -0.187", "H -0.554 1.586 -1.213", "H -0.299 0.314 -2.532", "H -1.184 -3.366 0.245", "H -0.189 -2.186 0.013"]}, "run_times": ["search by a learned potential (OrbMol-v2) plus a model of solvation (26 atoms): 748 s on 32 vCPUs (Intel Xeon).", "convergence of saddles, with the descents to their ends, by B3LYP-D4 in C-PCM water, in PySCF, 4 runs (26 atoms): 575 to 644 s each on 8 vCPUs (AMD EPYC, Intel Xeon).", "relaxation of the lowest candidates by B3LYP-D4 in C-PCM water, in PySCF, 4 runs (26 atoms): 318 to 452 s each on 8 vCPUs (AMD EPYC, Intel Xeon).", "vibrations by B3LYP-D4 in C-PCM water, in PySCF, 8 runs (26 atoms): 633 to 1,091 s each on 16 vCPUs (AMD EPYC, Intel Xeon).", "search by a learned potential (OrbMol-v2) plus a model of solvation, 2 runs (11 to 15 atoms): 36 to 422 s each on 16 vCPUs (AMD EPYC).", "relaxation of the lowest candidates by B3LYP-D4 in C-PCM water, in PySCF, 5 runs (2 to 15 atoms): 12 to 178 s each on 4 vCPUs (AMD EPYC, Intel Xeon).", "vibrations by B3LYP-D4 in C-PCM water, in PySCF, 5 runs (2 to 15 atoms): 7 to 337 s each on 4 vCPUs (AMD EPYC).", "search by a learned potential (OrbMol-v2) plus a model of solvation, 3 runs (2 to 8 atoms): 11 to 142 s each on 4 vCPUs (AMD EPYC).", "def2-TZVPD single points in PySCF, in four functionals in SMD water, and in ωB97M-V also in C-PCM and a vacuum, 13 runs (2 to 26 atoms): 11 to 1,090 s each on 4 vCPUs (AMD EPYC, Intel Xeon)."]}